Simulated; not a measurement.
{"formula": "Pd12Sn3Te", "space_group": "P4/mmm", "property": "Bader charges", "method": {"name": "r²SCAN, with Bader's analysis of the density", "program": "our DFT code", "known_error": "In our tests on over 100 crystals, our DFT code's and VASP's mean charges of an element differed by 0.01 e in the median, and by about 0.3 e at most, in perchlorates, where our DFT code's match a calculation with all the electrons."}, "notes": ["Sites are numbered by element in the order of the structure's list, and are given only where an element's atoms differ by 0.05 e or more.", "A Bader charge is not an oxidation state: in a salt it's usually smaller, and in an alloy it also counts how the atoms share the space.", "Our own script averages the atoms' charges, and gives any maximum of the density on a bond between two like atoms of a non-metal or metalloid to those atoms.", "Electrons between the atoms, as in an electride, count as an atom's unless the density has a maximum there.", "The values leave out spin–orbit coupling."], "values": {"mean_charges_e": {"Pd": -0.24, "Sn": 0.87, "Te": 0.29}, "charges_of_unlike_sites_e": {"Pd1": -0.29, "Pd2": -0.11, "Pd3": -0.27, "Pd4": -0.29, "Pd5": -0.2}, "mean_basin_volumes_Å3": {"Pd": 16.1, "Sn": 15.6, "Te": 19.3}}, "structure": {"cell": {"a": 4.02, "c": 16.051}, "sites": [["Pd", "1a", 0, 0, 0], ["Pd", "1b", 0, 0, 0.5], ["Pd", "2g", 0, 0, 0.2486], ["Pd", "4i", 0, 0.5, 0.1243], ["Pd", "4i", 0, 0.5, 0.3708], ["Sn", "1c", 0.5, 0.5, 0], ["Sn", "2h", 0.5, 0.5, 0.2473], ["Te", "1d", 0.5, 0.5, 0.5]], "relaxed_in": "r²SCAN", "starting_structure": "a calculated one from the Alexandria database"}, "ground_state": {"method": "r²SCAN", "program": "our DFT code", "energy_above_hull_meV_per_atom": 30, "magnetic_order": "none"}, "run_times": {"this_property": ["Our DFT code, r²SCAN single point with Bader charges (16 atoms, 864 k-points): 44 s on 16 vCPUs (Intel Xeon)."]}}